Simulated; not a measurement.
{"formula": "YbPdAl2", "space_group": "Cmcm", "property": "relaxed structure and formation energy", "method": {"name": "r²SCAN", "program": "our DFT code", "known_error": "On alloys and other crystals with few anions or none in our tests, it missed measured formation enthalpies by 0.05 eV per atom and volumes by 1.5% on average."}, "notes": ["A learned potential took the relaxation's first steps, and DFT finished it. No distortion of lower symmetry was looked for, except any that an order of spins or orbitals brings, so the crystal may be unstable against one.", "The hull is built from a list of measured and predicted phases of these elements, in the same method. Most of those were relaxed by a learned potential and then loosely by DFT, which in a few left the potential's cell as it was.", "In our tests the cohesive energies of 22 transition metals missed by 0.4 eV per atom on average, and a compound carries its elements' errors in proportion.", "The states at the Fermi level are averaged over about 0.1 eV.", "The formation energy is relative to fcc Yb, fcc Pd (ferromagnetic in r²SCAN, unlike the real metal; the moments lower that metal by about 10 meV per Pd atom) and fcc Al.", "Our list of phases has no other structure of this formula, so none was compared.", "r²SCAN binds trivalent Yb too weakly, by about 0.6 eV for each Yb atom beyond its usual error, and divalent YbCl₂ by 0.4, in our tests against measurement. It also puts Yb's filled 4f levels too high, which narrows the gap of a compound of divalent Yb or closes it.", "This is the lowest state found from 11 collinear starts. The list's distances and energies, per Yb, are from rougher runs with fewer k-points, on the structure relaxed from parallel spins."], "structure": {"cell": {"a": 4.249, "b": 10.005, "c": 7.141}, "sites": [["Yb", "4c", 0, 0.0651, 0.25], ["Pd", "4c", 0, 0.7846, 0.25], ["Al", "8f", 0, 0.3506, 0.0552]], "relaxed_in": "r²SCAN", "before_relaxation": {"source": "a calculated one from the Materials Project", "space_group": "Cmcm", "cell": {"a": 4.285, "b": 9.963, "c": 7.27}, "sites": [["Yb", "4c", 0, 0.0635, 0.25], ["Pd", "4c", 0, 0.784, 0.25], ["Al", "8f", 0, 0.3484, 0.0556]]}}, "values": {"formation_energy_eV_per_atom": -0.76, "energy_above_hull_meV_per_atom": 8, "cohesive_energy_eV_per_atom": 4.09, "band_gap_eV": 0.0, "states_at_fermi_level_per_eV_per_atom": 0.82, "unenhanced_sommerfeld_coefficient_mJ_per_K2_per_mol_of_atoms": 1.94, "density_g_per_cm3": 7.29, "volume_Å3_per_atom": 18.98, "magnetic_order": "none", "list_of_orders": [{"order": "no moments", "energy_meV_per_magnetic_atom": 0}, {"order": "parallel spins (0.3 μB on Yb)", "energy_meV_per_magnetic_atom": 0.9}, {"order": "parallel spins (0.1 μB on Yb)", "energy_meV_per_magnetic_atom": 1.3}, {"order": "spins opposed in half of the Yb–Yb pairs at 3.80 Å (0.3 μB on Yb)", "energy_meV_per_magnetic_atom": 1.6}], "formation_energy_with_spin_orbit_eV_per_atom": -0.773, "band_gap_with_spin_orbit_eV": 0.0, "states_at_fermi_level_with_spin_orbit_per_eV_per_atom": null, "dimensions_of_bonding": 3, "is_polar": false, "nearest_neighbours_Å": {"Pd–Al": 2.56, "Yb–Pd": 2.81}, "neighbours": {"Yb": "3 Pd (1 at 2.81 and 2 at 3.06 Å) and 10 Al (4 at 3.16, 2 at 3.18 and 4 at 3.33 Å)", "Pd": "6 Al (2 at 2.56 and 4 at 2.62 Å) and 3 Yb (1 at 2.81 and 2 at 3.06 Å)", "Al": "3 Pd (1 at 2.56 and 2 at 2.62 Å), 4 Al (1 at 2.78, 2 at 3.03 and 1 at 3.09 Å) and 5 Yb (2 at 3.16, 1 at 3.18 and 2 at 3.33 Å)"}, "shortest_distances_of_other_pairs_Å": {"Yb–Yb": 3.8}, "lowest_mixture_of_other_formulas": [{"formula": "YbPd2Al3", "space_group": "P6/mmm", "share_of_atoms": 0.5, "formation_energy_eV_per_atom": -0.843}, {"formula": "Yb2PdAl3", "space_group": "P6_3/mmc", "share_of_atoms": 0.5, "formation_energy_eV_per_atom": -0.694, "structure_is_by_analogy": true}], "energy_above_that_mixture_meV_per_atom": 8}, "notes_on_the_results": {"notes": ["The values with spin–orbit coupling rest on a further run, with no atom moved. All the others leave it out. In our tests on six compounds, our DFT code and VASP differed by 0.01 eV per atom on average in the coupling's effect on the formation energy. The states vary steeply with energy near the Fermi level, so their average can be far from the density at that level itself.", "The relaxed crystal is itself among the listed phases, one from the Materials Project, and the Materials Project or the COD lists a sample in its space group."]}, "run_times": {"relaxation_and_ground_state": ["Our DFT code, r²SCAN single point, 11 runs (8 atoms): from 10 s (240 k-points, light settings) to 7.6 min (240 k-points, spin-polarised, light settings) on 4 vCPUs (AMD EPYC), summing to 12 min.", "Our DFT code, r²SCAN single point, 13 runs (spin-polarised): from 37 s (16 atoms, 120 k-points, light settings) to 3.1 min (8 atoms, 600 k-points) on 16 vCPUs (AMD EPYC), summing to 15 min.", "Our DFT code, r²SCAN relaxation, 2 runs (8 atoms, 240 k-points): 26 s (6 steps) and 46 s (10 steps) on 16 vCPUs (AMD EPYC).", "Our DFT code, r²SCAN single point with band energies (8 atoms, 288 k-points, bands at 244 k-points): 14 s on 16 vCPUs (AMD EPYC).", "Our DFT code, r²SCAN single point with density of states (8 atoms, 108 k-points, 864-point k-mesh for the density of states): 18 s on 4 vCPUs (AMD EPYC).", "Our DFT code, r²SCAN+SOC single point with density of states (8 atoms, 108 k-points, 864-point k-mesh for the density of states): 69 s on 16 vCPUs (AMD EPYC).", "Together these used 5.6 vCPU-hours."]}}